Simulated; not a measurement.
{"film": "amorphous Ga–Zn oxide (Ga:Zn = 2:1)", "defect": "an oxygen vacancy", "method": "Plane-wave PAW DFT in VASP 6.6.1, with the potentials In_d, Ga_d_GW, Zn, O and H, at 450 eV, in a periodic amorphous cell of about 72 metal atoms, made self-consistent at the one k-point (¼, ¼, ¼). Each run begins with a rough one in PBEsol, which in a charged cell gives a BRMIX warning, as it starts from neutral atoms. Every run is a single point at a structure that r²SCAN relaxed in our DFT code, in a cell that a learned potential had quenched. A defect's structure is a minimum from a search about one site. It needn't be the lowest there, nor its charge the stable one. The cell has one defect for about 100 O, and a uniform background cancels any charge. Its O are matched to the perfect film's by the least movement, which also names any vacant site, and a distance from the defect is from the nearest of that site and its H. The O K edge is the absorption of X-rays by one O's 1s electron, in the dipole approximation, as the mean of three polarisations. The cell is made self-consistent, without spin, with a whole 1s electron or half of one taken from that O and from the cell, in the meta-GGA r²SCAN or LAK. With that density held, the empty levels are found at four special k-points. A line's energy is its level, plus the cost in total energy of the whole hole in the same functional, plus one constant for each method, which puts crystalline ZnO's highest peak at 537.6 eV, the median of seven published spectra, which span 1.1 eV. Lines are Gaussians, 1 eV wide at half height, and there are no vibrations or excitations of a second electron. Everything is for 528 to 548 eV. The edge is where the cross-section first reaches 0.25 Mb, the mean energy is weighted by it, and a peak is a maximum that stands out by 3% of the highest. An initial-state shift is the depth of r²SCAN's 1s level with no hole, less the mean in the perfect cell. For that, the levels of the half of the atoms that lie furthest from the defect are aligned with the perfect cell's. The O is the hydroxyl's, or at a vacancy the one within 4 Å whose level the vacancy changes most, up or down. It's compared with the O at the same site of the perfect film. A film's spectrum would be the mean over all its O. In, Ga and Zn count as bonded to O within 2.65, 2.35 and 2.5 Å, and to H within 2.45, 2.2 and 2.25, and H to O within 1.3.", "film's_making": "The film is modelled by 8 cubic, periodic and stoichiometric cells of 168 atoms, with no surface and no hydrogen of their own. A learned potential cooled each from a melt, at 10 K/ps from 1,900 to 700 K, at no pressure. r²SCAN relaxed the cells to zero pressure, though a cube keeps a shear stress of about 1 GPa, and aged them: it put a vacancy (neutral, and +2) or a proton at each O, or a hydride beside each metal atom, relaxed, undid that and relaxed again, and kept any form that was over 0.04 eV lower with no O–O or metal–metal bond. A wider search can still find lower ones. A sputtered or ALD film isn't made so, and its structure may differ.", "known_errors": "At three sites in r²SCAN with a whole hole, a 3×3×3 mesh in place of the four k-points changed the cross-section by 1% on average, and moved the edge and peaks by at most 0.1 eV, though a faint peak can come or go. No larger cell was tried, and no second code has repeated a spectrum.", "lab_check": "Six measured peaks of crystalline β-Ga₂O₃, In₂O₃ and Mg(OH)₂ were compared with our nearest ones. On the scale that we had fixed beforehand, from the highest peaks of ZnO and MgO, r²SCAN's with a whole hole were 1.0 eV off on average, or 30% of the peaks' spacing, which misses our bar of 15%. That matched different peaks of MgO, so after seeing the spectra we set the scale here on ZnO alone. On it the miss is 0.5 eV (15%) with a whole hole in either functional, which is no fresh test. Half a hole does as well on the oxides, but gives no separate first peak in the hydroxide. The heights weren't checked, and we found no measured spectrum of a film like these or of a defect.", "series": "O K edges: oxygen vacancies in amorphous Ga–Zn oxide (Ga:Zn = 2:1)", "cell": {"name": "cell 2, site 156", "atoms_with_no_defect": "Ga48 Zn24 O96", "side_Å": 12.77, "film's_density_g/cm³": 5.08}, "charge": "0", "metals_about_the_vacant_site_in_the_perfect_film": "Ga3", "atoms_within_4_Å_of_the_defect_or_described_below,_by_their_numbers_in_this_cell,_xyz_in_Å": "the vacant site: 0.00 0.00 0.00; Ga 37: -1.41 -0.09 -0.13; Ga 5: 0.75 -0.43 1.36; O 152: -0.74 -1.94 -0.78; Ga 38: 0.87 -1.46 -1.57; O 150: 2.18 -0.36 -0.75; O 139: -0.50 -1.08 2.62; O 147: -2.29 0.41 -1.72; O 130: 1.96 -1.84 1.36; O 125: 1.79 0.88 2.31; O 96: -2.80 0.56 1.11; O 76: 1.29 2.40 -1.55; Zn 56: 0.14 3.18 -0.02; O 80: 0.84 -0.53 -3.15; Ga 16: 2.71 1.20 -1.52; O 79: -0.74 2.67 2.08; O 131: -1.74 3.01 -0.54; Ga 39: -1.78 -2.33 2.38; Ga 44: -2.27 1.80 2.43; Zn 70: 3.58 -1.12 0.60; O 100: -2.89 -2.32 0.89; Ga 26: -2.24 2.21 -2.15; Ga 12: 0.95 2.46 2.76; Ga 2: -1.60 -3.53 -0.14; O 122: 1.93 -3.01 -1.74; O 99: 1.67 3.40 1.23", "O": "atom 100", "is": "the most changed O within 4 Å", "neighbours_(and_how_many_O_each_metal_has)": "Ga at 1.86 Å (4 O), Ga at 1.90 Å (5 O), Ga at 2.04 Å (5 O)", "from_the_defect_Å": 3.81, "in_the_perfect_film": "Ga at 1.89 Å (4 O), Ga at 1.96 Å (5 O), Ga at 2.17 Å (5 O), Ga at 2.18 Å (5 O)", "moved_from_there_Å": 0.17, "initial-state_shift_in_r²SCAN_eV": -0.04, "of_which_the_change_from_the_perfect_film_eV": -0.53, "absorption_in_the_perfect_film": {"cross-section_in_Mb_at_every_0.5_eV_from_528_eV": {"r²SCAN, whole hole": "0.00 0.00 0.00 0.00 0.00 0.00 0.00 0.01 0.06 0.16 0.37 0.69 1.07 1.31 1.33 1.24 1.04 0.85 0.83 0.82 0.71 0.59 0.58 0.58 0.55 0.58 0.64 0.63 0.54 0.42 0.33 0.29 0.28 0.29 0.30 0.33 0.41 0.43 0.37 0.34 0.34", "r²SCAN, half a hole": "0.00 0.00 0.00 0.00 0.00 0.00 0.01 0.03 0.09 0.19 0.32 0.55 0.82 1.01 1.24 1.33 1.20 1.12 1.15 1.10 0.91 0.81 0.80 0.74 0.72 0.78 0.83 0.80 0.70 0.55 0.44 0.37 0.35 0.34 0.36 0.44 0.50 0.46 0.41 0.40 0.39", "LAK, whole hole": "0.00 0.00 0.00 0.00 0.00 0.00 0.00 0.02 0.06 0.17 0.38 0.67 1.02 1.26 1.32 1.23 1.01 0.81 0.80 0.79 0.68 0.55 0.54 0.53 0.52 0.56 0.62 0.63 0.54 0.42 0.33 0.29 0.27 0.28 0.30 0.34 0.40 0.41 0.35 0.32 0.33"}, "peaks_in_eV_(and_Mb)": {"r²SCAN, whole hole": "534.7 (1.34), 541.2 (0.65), 546.3 (0.43)", "r²SCAN, half a hole": "535.4 (1.33), 541.0 (0.83), 546.0 (0.50)", "LAK, whole hole": "534.9 (1.32), 541.3 (0.64), 546.3 (0.42)"}, "edge_eV": {"r²SCAN, whole hole": 532.75, "r²SCAN, half a hole": 532.76, "LAK, whole hole": 532.71}, "mean_energy_eV": {"r²SCAN, whole hole": 538.64, "r²SCAN, half a hole": 539.03, "LAK, whole hole": 538.64}}, "absorption_with_the_defect": {"cross-section_in_Mb_at_every_0.5_eV_from_528_eV": {"r²SCAN, whole hole": "0.00 0.00 0.00 0.00 0.00 0.00 0.01 0.04 0.13 0.26 0.44 0.68 0.95 1.11 1.12 1.03 0.88 0.81 0.81 0.81 0.76 0.73 0.74 0.65 0.60 0.66 0.69 0.61 0.49 0.37 0.33 0.33 0.36 0.36 0.35 0.37 0.36 0.32 0.32 0.34 0.33", "r²SCAN, half a hole": "0.00 0.00 0.00 0.00 0.00 0.00 0.02 0.07 0.15 0.25 0.39 0.56 0.72 0.89 1.05 1.04 0.96 0.99 1.02 0.98 0.94 0.97 0.91 0.80 0.80 0.87 0.90 0.87 0.69 0.51 0.42 0.43 0.42 0.41 0.44 0.45 0.40 0.38 0.39 0.38 0.38", "LAK, whole hole": "0.00 0.00 0.00 0.00 0.00 0.00 0.01 0.05 0.14 0.27 0.42 0.65 0.93 1.08 1.10 1.02 0.86 0.78 0.80 0.79 0.71 0.68 0.69 0.62 0.57 0.63 0.68 0.62 0.50 0.38 0.32 0.32 0.35 0.35 0.35 0.36 0.35 0.31 0.31 0.33 0.33"}, "peaks_in_eV_(and_Mb)": {"r²SCAN, whole hole": "534.8 (1.13), 540.8 (0.69), 545.7 (0.37)", "r²SCAN, half a hole": "535.2 (1.07), 537.0 (1.02), 541.1 (0.91), 545.3 (0.46)", "LAK, whole hole": "534.8 (1.10), 540.9 (0.68), 545.7 (0.36)"}, "edge_eV": {"r²SCAN, whole hole": 532.45, "r²SCAN, half a hole": 532.48, "LAK, whole hole": 532.44}, "mean_energy_eV": {"r²SCAN, whole hole": 538.73, "r²SCAN, half a hole": 539.15, "LAK, whole hole": 538.73}}, "change_from_the_perfect_film_eV": {"edge": {"r²SCAN, whole hole": -0.3, "r²SCAN, half a hole": -0.28, "LAK, whole hole": -0.26}, "mean energy": {"r²SCAN, whole hole": 0.09, "r²SCAN, half a hole": 0.12, "LAK, whole hole": 0.1}}, "run_times": ["r²SCAN ground state, with core levels and field gradients, in VASP, 2 runs (167 to 168 atoms): 451 to 495 s each on 16 vCPUs (Intel Xeon).", "r²SCAN single point with a core hole, and its absorption at that density, in VASP, 2 runs (167 to 168 atoms): 1,216 to 1,541 s each on 16 vCPUs (Intel Xeon).", "r²SCAN single point with half a core hole, and its absorption at that density, in VASP, 2 runs (167 to 168 atoms): 1,486 to 2,469 s each on 16 vCPUs (AMD EPYC, Intel Xeon).", "LAK single point with a core hole, and its absorption at that density, in VASP, 2 runs (167 to 168 atoms): 1,587 to 1,749 s each on 16 vCPUs (AMD EPYC, Intel Xeon).", "LAK ground state, with core levels and field gradients, in VASP, 2 runs (167 to 168 atoms): 470 to 742 s each on 16 vCPUs (AMD EPYC)."]}